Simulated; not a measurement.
{"defect": "interstitial H", "place": "5.4 Å from the electrode's outer plane at interface 1, in the monoclinic HfO₂", "stack": "monoclinic HfO₂(001) between Ti₃AlC(001) electrodes", "series": ["Interstitial H, in a stack of monoclinic HfO₂(001) between Ti₃AlC(001) electrodes, by its depth"], "model": "The clean cell has 276 atoms and an area of 132 Å², with sides of 11.5 and 11.6 Å. It repeats the electrode and the oxide with no vacuum, so it's a shorted capacitor with two interfaces, whose outer planes of metal are 18.8 Å apart. The electrode is 5 atomic planes of cubic antiperovskite Ti₃AlC(001), ending in its planes of Ti and Al, as a stand-in for TiAlC. It's strained by −1.7% and −3.0% in the plane, to fit the oxide, which has r²SCAN's lattice. The oxide has its exact formula, with no further oxygen for the electrode. From interface 1 to 2, its planes of 10 cations have 10, 20, 20, 20, 20, 20 and 10 O atoms before, between and after them. The learned potential PET-MAD annealed its faces from 2200 K, with springs that kept the electrode whole and the layers from mixing. r²SCAN took the lowest of 2 such stacks, tried 14 local disturbances on it (none of the last round lowered it by over 0.06 eV), and relaxed its atoms and period. It is one model, and a real interface has many structures.", "method": "Plane-wave PAW DFT, with waves that fade out about a cutoff of 510 eV and end at 561, a shifted 2×2×1 k-mesh and 0.2 eV of Gaussian smearing, extrapolated to none. The meta-GGA r²SCAN and the screened hybrid HSE06 each relaxed all the atoms, and the meta-GGA LAK is a single point on r²SCAN's structures. Each functional's last run had a search for lower electronic states, and a free spin unless a note says otherwise. A hybrid gives the oxide the widest gap of these, and is the least suited to the metal. The learned potential PET-MAD relaxed 27 starts at this site. r²SCAN relaxed 3 of the resulting forms, and then the lowest with its ions moved as for a higher and a lower charge. HSE06 began from r²SCAN's lowest, from any near rival of another charge, and with those moves if a level lay near the Fermi level. Before r²SCAN's lowest form was chosen, another learned potential relaxed 64 distortions of the best so far, which gave no new form to try. The lattice is the clean stack's. Every formation energy includes r²SCAN's step to a 4×4×1 mesh, which is +0.00 eV. The oxide's band edges are its bulk's in the same functional, lined up by the potential at its inner atoms. The cell is neutral, so any charge on the defect comes from the electrodes, whose Fermi level sets it. Every value is for this cell's 7.5 × 10¹³ defects per cm², with no correction to a lone defect. Inside the oxide that density favours smaller charges, lowers a positive defect's levels and raises a negative one's. No value has vibrations or temperature.", "known_errors": "Against 10 measured barriers for electrons, in stacks with stoichiometric interfaces, HSE06 was 1.34 eV off on average (42% of their size), mostly too low. That failed our check, as it did no better between like cases than predicting no change. Against 8 measured barriers for electrons, in stacks with oxidised interfaces, HSE06 was 0.80 eV off on average (25% of their size), mostly too low. That failed our check, as it did no better between like cases than predicting no change. A defect's shift of the barrier had the measured sign in 9 of 9 cases in HSE06, as a median over sites, though 7 of those medians were under 0.1 eV. No formation energy or size of a shift was checked. Where this model's barriers differ from a real gate's, a defect inside the oxide can take another charge there, and its energy differs by about its charge times that. In r²SCAN, doubling the cell's area (at one k-point) lowered the formation energies of charged defects inside the oxide by 0.07 to 0.21 eV in HfO₂ (four cases, averaging 3.5% of their mean size) and by 0.4 to 0.5 eV in SiO₂ (three, 23%). It moved two in amorphous Al₂O₃ by −0.1 and +0.7 eV, the second of which had rebuilt the small cell's glass, and two at an interface by up to 0.06 eV. A harder search, from other random starts, agreed within 0.02 eV in 22 of 23 sampled cases, and lowered one O vacancy in a glass by 1.4 eV (23%). Both used only PET-MAD. Further starts from another learned potential lowered 5 of 50 cases by over 0.1 eV, by a median of 0.4 eV (19%) and up to 4.8, and the method says whether this case had those. No search annealed, so a lower form can still be missed, above all in a glass.", "notes": ["With a free spin HSE06 makes a false magnet of this electrode (0.12 μB on its average atom), so its values here have no spin.", "In LAK the spins of far atoms differ from the clean stack's, which adds noise to that energy.", "Only places within 3 to 4 Å of one void were tried."], "conventions": "A formation energy exchanges atoms with H₂ molecules. Edges and peaks count from the Fermi level, and the near atoms' places from the defect, with z rising through the oxide from interface 1 to 2. The barrier runs from the Fermi level to the oxide's conduction edge, and HSE06's is for its own relaxed stack. The bands' shift fades towards a far electrode because the two are shorted. A peak is one in the density of Kohn–Sham states on the oxide's atoms near the defect, between −5 and +2.8 eV, and isn't a charge transition level. An orbital of both spins that lay wholly on those atoms would count as two states. The defect's charge state counts from the clean site, and is inferred from the count of electrons, the spin and the electrode's gain of Bader electrons, where those agree. Other charge states are given if they were found within 0.7 eV in r²SCAN, or 0.35 in HSE06. The electrode's gain is a tenth to four fifths of the charge, since the oxide's polarisation offsets part of it, and its outer layer can take part.", "formation_energy_eV": {"HSE06": -0.08, "LAK": -0.01, "r²SCAN": -0.09}, "inferred_charge_state": {"HSE06": "−1", "LAK": "−1", "r²SCAN": "−1"}, "electron_barrier_of_the_clean_interface_eV": {"HSE06": 0.84, "LAK": 0.69, "r²SCAN": 0.57}, "agreement_of_the_functionals": {"formation_energy": "within 0.05 eV of zero in some, with a spread of 0.08 eV"}, "relaxed_structure": {"HSE06": {"bonds_angstrom": {"H277": {"Hf144": 2.08, "Hf141": 2.21, "Hf115": 2.25}}, "new_bonds_between_host_atoms_angstrom": {"Hf111–O135": 2.06}, "broken_bonds_angstrom": {"O135–Hf141": 2.97}, "largest_move_of_a_host_atom_angstrom": {"within 5 Å": 1.08, "beyond": 0.18}, "near_atoms_angstrom": {"H277": [0.0, 0.0, 0.0], "Hf144": [1.49, 1.44, 0.18], "Hf141": [-2.18, 0.4, -0.06], "O135": [0.12, 1.61, -1.51], "Hf115": [0.31, -0.34, -2.2], "O151": [-1.79, -1.46, 0.65], "O165": [0.54, 1.15, 2.09], "O130": [0.56, -2.2, -1.04], "O124": [2.2, -0.12, -1.22], "O121": [-1.7, -0.46, -1.91], "O154": [2.5, -0.28, 1.32], "O160": [0.94, -2.32, 1.56], "Hf139": [2.46, -1.9, -0.06], "O156": [-2.04, 2.03, 1.26], "Hf175": [1.01, -0.67, 2.91], "Hf145": [-0.78, -3.21, 0.28], "O150": [0.64, 3.26, 0.67]}}, "r²SCAN": {"bonds_angstrom": {"H277": {"Hf144": 2.07, "Hf141": 2.2, "Hf115": 2.27}}, "new_bonds_between_host_atoms_angstrom": {"Hf111–O135": 2.05}, "broken_bonds_angstrom": {"O135–Hf141": 2.99}, "largest_move_of_a_host_atom_angstrom": {"within 5 Å": 1.04, "beyond": 0.1}}}, "other_minima_without_the_electronic_search": {"r²SCAN": [{"eV_higher": 2.37, "bonded_to": "one O", "spin_in_the_oxide_muB": 0.5}]}, "electrons": {"HSE06": {"oxide_edges_nearest_the_defect_in_the_clean_stack_eV": {"valence": -4.84, "conduction": 0.84}, "those_edges_as_the_layer_of_defects_shifts_them_eV": {"valence": -4.73, "conduction": 0.95}, "peaks_that_it_adds_in_that_gap": [{"eV": -4.07, "state": "filled", "states_on_the_near_atoms": 1.6, "mostly_on": ["H277", "O135"]}], "bader_electrons_gained_by_the_electrode": -0.24, "bader_charges": {"H277": -0.6, "Hf144": 2.73, "Hf141": 2.72, "Hf115": 2.69}, "their_changes_from_the_clean_stack": {"Hf144": -0.04, "Hf141": -0.04, "Hf115": -0.01}, "shift_of_the_oxide's_bands_eV_by_distance_from_that_interface": {"4 Å": 0.09, "7 Å": 0.09, "10 Å": 0.07, "13 Å": 0.04, "15 Å": 0.01}}, "LAK": {"oxide_edges_nearest_the_defect_in_the_clean_stack_eV": {"valence": -4.11, "conduction": 0.69}, "those_edges_as_the_layer_of_defects_shifts_them_eV": {"valence": -3.99, "conduction": 0.82}, "peaks_that_it_adds_in_that_gap": [{"eV": -3.49, "state": "filled", "states_on_the_near_atoms": 1.6, "mostly_on": ["O135", "H277"]}], "bader_electrons_gained_by_the_electrode": -0.27, "bader_charges": {"H277": -0.63, "Hf144": 2.74, "Hf141": 2.73, "Hf115": 2.71}, "their_changes_from_the_clean_stack": {"Hf144": -0.04, "Hf141": -0.04, "Hf115": 0.01}, "spin_on_the_near_atoms_muB": 0.01, "shift_of_the_oxide's_bands_eV_by_distance_from_that_interface": {"4 Å": 0.11, "7 Å": 0.11, "10 Å": 0.08, "13 Å": 0.05, "15 Å": 0.03}}, "r²SCAN": {"oxide_edges_nearest_the_defect_in_the_clean_stack_eV": {"valence": -4.01, "conduction": 0.57}, "those_edges_as_the_layer_of_defects_shifts_them_eV": {"valence": -3.9, "conduction": 0.68}, "peaks_that_it_adds_in_that_gap": [{"eV": -3.37, "state": "filled", "states_on_the_near_atoms": 1.6, "mostly_on": ["H277", "O135", "O165"]}], "bader_electrons_gained_by_the_electrode": -0.25, "bader_charges": {"H277": -0.6, "Hf144": 2.69, "Hf141": 2.68, "Hf115": 2.65}, "their_changes_from_the_clean_stack": {"Hf144": -0.04, "Hf141": -0.05, "Hf115": 0.0}, "spin_on_the_near_atoms_muB": 0.01, "shift_of_the_oxide's_bands_eV_by_distance_from_that_interface": {"4 Å": 0.1, "7 Å": 0.11, "10 Å": 0.07, "13 Å": 0.05, "15 Å": 0.02}}}, "run_times": ["search of the defect's forms with the learned potential PET-MAD (277 atoms): 372 s on 16 vCPUs (AMD EPYC).", "relaxation with r²SCAN (276 atoms): 187 s on 16 vCPUs (AMD EPYC).", "single point with r²SCAN, 3 runs (276 to 277 atoms): 1,720 to 4,171 s each on 32 vCPUs (AMD EPYC, AMD EPYC 9755).", "relaxation with r²SCAN, 6 runs (276 to 277 atoms): 1,048 to 3,051 s each on 32 vCPUs (AMD EPYC, AMD EPYC 9755, Intel Xeon).", "relaxations with a learned potential, and not DFT (277 atoms): 14 s on one shared H100.", "single point with r²SCAN (276 atoms): 109 s on one H200.", "single point with r²SCAN (277 atoms): 1,323 s on 60 vCPUs (AMD EPYC).", "single point with HSE06, 3 runs (276 atoms): 100 to 821 s each on one H200.", "relaxation with HSE06 (276 atoms): 51 s on one H200.", "relaxation with HSE06 (277 atoms): 1,718 s on 32 vCPUs (Intel Xeon).", "run in the DFT code that needed a larger machine (277 atoms): 4,319 s on 32 vCPUs (Intel Xeon).", "single point with HSE06 (277 atoms): 101 s on one H100.", "single point with LAK, 2 runs (276 to 277 atoms): 1,757 to 3,150 s each on 32 vCPUs (AMD EPYC)."]}